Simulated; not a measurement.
{"formula": "ZnInGaO4", "space_group": "Cmcm", "property": "large polarons", "method": {"name": "r²SCAN, by Fröhlich's model and Feynman's solution of it, from the band masses, the Born charges and the vibrations at Γ", "program": "dft", "known_error": "In our tests on six simple semiconductors and halides, the electrons' coupling lay within 20% of the value that follows from measurements in five (listed by Devreese, arXiv:cond-mat/0004497) and was half of it in CuCl (whose measured phonon we took from memory), and holes, edges of d or f bands and compounds of Pb, Bi or Po weren't tested."}, "notes": ["Spin–orbit coupling is left out. Where the edge is made of the p, d or f levels of In, it can change a mass severalfold, and the other values change with the mass.", "Masses are in electron masses, at the polar phonons' energy from each band edge, and α is the Fröhlich coupling. The model leaves out short-range forces, which can trap a carrier whatever its α.", "Here k is in the reciprocal vectors of the cell that is given.", "The remaining notes are on the crystal's structure and ground state.", "The gap of an oxide of Zn, Cd, In or tetravalent Sn in r²SCAN is often half the real one."], "caution": "Some of these results are doubtful; see the notes after them.", "values": {"electron_frohlich_coupling": 1.23, "electron_polaron_binding_meV": 70, "electron_polaron_mass_m_e": 0.27, "hole_frohlich_coupling": 4.03, "hole_polaron_binding_meV": 252, "hole_polaron_mass_m_e": null, "mean_longitudinal_polar_phonon_meV": 56}, "structure": {"cell": {"a": 5.797, "b": 8.96, "c": 6.419}, "sites": [["Zn", "4c", 0, 0.3383, 0.25], ["In", "4a", 0, 0, 0], ["Ga", "4c", 0, 0.6536, 0.25], ["O", "8f", 0, 0.2367, 0.5119], ["O", "8g", 0.2389, 0.5086, 0.25]], "relaxed_in": "r²SCAN", "starting_structure": "a calculated one from the Alexandria database"}, "ground_state": {"method": "r²SCAN", "program": "dft", "energy_above_hull_meV_per_atom": 62, "magnetic_order": "none"}, "notes_on_the_results": {"notes": ["ε∞ is 4.11 and ε₀ is 13.6, and 1/ε∞ − 1/ε₀, as a mean over directions, is 0.163. The longitudinal polar modes that screen most lie between 22 and 92 meV. One mean stands for them only roughly.", "Electrons, at Γ: the conductivity mass is 0.22, and α uses ⟨√m⟩² = 0.22. Summed over the polar modes, α is 1.23, and with a mean phonon of 56 meV the length √(ħ/2mω) is 17.6 Å. The polaron is bound by 70.4 meV, and its mass is 0.27.", "Holes, at the zone-boundary point k = (0, 1, 0): the conductivity mass is 2.0, and α uses ⟨√m⟩² = 2.8. Summed over the polar modes, α is 4.03, and with a mean phonon of 59 meV the length √(ħ/2mω) is 4.8 Å. The polaron is bound by 252 meV, and its mass is 16. With the band's anisotropy, the coupling is taken to add to the polaron's mass as α = 6.27 would in a round band. By direction and band, the masses run from about 0.84 to 13 or more, so one mass stands for them only roughly. The polaron's mass counts as no value, since at so strong a coupling it rises steeply with any error in α, and the carrier may trap itself.", "The remaining notes are on the crystal's structure and ground state.", "Another structure of this formula, one from the Materials Project in space group R3m, lies 40 meV per atom below the crystal."]}, "run_times": {"this_property": ["r²SCAN DFPT Γ-point phonons, permittivity and Born charges with their ground state (14 atoms, 96 k-points, further k-points of its own for the field's response): 45 s on 16 vCPUs (AMD EPYC).", "r²SCAN single point with band energies, 2 runs (14 atoms, 60 k-points, bands at 56 k-points): 13 to 14 s each on 4 vCPUs (AMD EPYC).", "Together these used 14 vCPU-minutes."]}}